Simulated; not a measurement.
{"formula": "Hf3Al2N", "space_group": "P4_132", "property": "orbital make-up of the electronic states", "method": {"name": "r²SCAN, with Löwdin's projections of the states", "program": "our DFT code", "known_error": "In our tests on 61 crystals, our DFT code and VASP agreed within 0.05 eV on a centre and 1 point on a share nine times in ten, but another choice of orbitals often changes a share by 10 to 60% of itself, and typically moves a centre by 0.1 eV, or by 0.3 for an early metal's d and 0.7 for a metal's p."}, "notes": ["Our DFT code projects the states on free atoms' orbitals, made orthogonal by Löwdin's method, and our own script averages over energy, so counts and shares are approximate.", "A shell's centre is the mean energy of the middle 80% of its filled states, over all its element's atoms, and its marks are the means around their 10% and 90% points. Its count includes its share of the bonds, so a formally empty shell has one too.", "What a shell has below the lowest energy that is counted, as in the 2s bands of N, O and F, is left out, so its count can be short.", "Energies are from the Fermi level, and states are counted down to −12 eV. A shell may have gaps between its marks, so its centre is a mean and needn't be a level. Weight in a distant band can pull a mark far out, and the centre too.", "Densities of states are of both spins, and are converged to about 5%, except beside narrow peaks and in dips. Those at the Fermi level are averaged over about 0.1 eV, so beside a steep edge they take in its tail.", "The rest of the states lies in shells that aren't named, such as most elements' outer s, or in no orbital, as between the atoms. Most metals' empty p shells aren't projected on, so their neighbours' counts and shares take in part of that weight.", "These states are calculated without spin–orbit coupling, which would split Hf 5d."], "caution": "The crystal's structure or ground state is in some doubt; see the notes after the results.", "values": {"filled_shells": {"Hf 5d": {"electrons_per_atom": 2.9, "centre_eV": -2.21, "lower_mark_eV": -5.8, "upper_mark_eV": -0.3}, "Al 3p": {"electrons_per_atom": 2.3, "centre_eV": -2.98, "lower_mark_eV": -6.5, "upper_mark_eV": -0.8}, "N 2p": {"electrons_per_atom": 4.1, "centre_eV": -4.66, "lower_mark_eV": -6.2, "upper_mark_eV": -2.8}}, "states_at_the_fermi_level_per_eV_per_atom": 0.57, "mean_states_per_eV_per_atom_in_ranges_from_the_fermi_level": {"−1.5 to 0 eV": 0.58, "−0.3 to 0 eV": 0.72, "0 to 0.3 eV": 0.44, "0 to 1.5 eV": 0.35}, "shares_at_the_fermi_level_percent": {"Hf 5d": 79, "Al 3p": 10, "N 2p": 3, "the rest": 8}, "states_at_the_fermi_level_per_eV_per_atom_of_its_element": {"Hf 5d": 0.91, "Al 3p": 0.18, "N 2p": 0.096}}, "structure": {"cell": {"a": 7.289}, "sites": [["Hf", "12d", 0.125, 0.2068, 0.4568], ["Al", "8c", 0.0721, 0.0721, 0.0721], ["N", "4a", 0.375, 0.375, 0.375]], "relaxed_in": "r²SCAN", "starting_structure": "a calculated one from the Alexandria database"}, "ground_state": {"method": "r²SCAN", "program": "our DFT code", "energy_above_hull_meV_per_atom": 59, "magnetic_order": "ferromagnetic", "kind_of_order_is_decided_in_this_method": false}, "notes_on_the_results": {"notes": ["Within 1.5 eV of the Fermi level the density of states, per eV and atom and averaged over about 0.1 eV, is highest (0.85) at −0.30 eV. It stays above half of that from −1.18 to +0.18 eV. Within 1.5 eV of the Fermi level it is lowest (0.13) at −1.35 eV.", "The remaining notes are on the crystal's structure and ground state.", "The magnetic order is undecided, since the lowest states are too close to rank with confidence. DFT often gives a metal weak moments that the real one lacks, so this one's may not be real."]}, "run_times": {"this_property": ["Our DFT code, r²SCAN single point with density of states (24 atoms, 5×5×5 k-mesh, 9×9×9 k-mesh for the density of states, spin-polarised): 1.9 min on 16 vCPUs (AMD EPYC)."]}}